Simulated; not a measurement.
{"formula": "NaCo2InF8", "space_group": "Cmmm", "property": "effective masses", "method": {"name": "r²SCAN+U without spin–orbit coupling or phonons, as the bare bands' conductivity masses, averaged over each edge's carriers at 300 K", "program": "The DFT code and BoltzTraP2 26.3.1"}, "notes": ["A carrier's mass is the harmonic mean over directions.", "The distance to the next band is the least at one k-point, among the states within 0.1 eV of the edge.", "Spin–orbit coupling on its heavy atoms can change the masses markedly.", "The moments are held in their order, which a real crystal may have lost at 300 K. Another order, even of nearly the same energy, can halve or double a heavy mass.", "Values are capped at 50 mₑ. A heavier mass is only rough, and the interpolation's noise can make it far too light.", "These masses can depend strongly on the U, and with the same U two codes differed by a quarter in one of our tests. Real carriers in such a crystal may hop as small polarons, which are left out.", "The remaining notes are on the crystal's structure and ground state.", "In our tests on five chlorides and bromides, the gap in r²SCAN with a U was up to 1.5 eV too narrow. We have tested no fluoride, whose gap may be several eV too narrow.", "r²SCAN+U can choose the wrong magnetic order, or give one to a crystal that really has none."], "caution": "Some of these results are doubtful; see the notes after them.", "structure": {"cell": {"a": 6.861, "b": 6.886, "c": 6.52}, "sites": [["Na", "2a", 0, 0, 0], ["Co", "4l", 0, 0.5, 0.2423], ["In", "2d", 0, 0, 0.5], ["F", "4i", 0, 0.3178, 0], ["F", "4j", 0, 0.3085, 0.5], ["F", "8o", 0.2051, 0, 0.268]], "relaxed_in": "r²SCAN+U (U = 2.3 eV on Co)", "starting_structure": "a calculated one from the Alexandria database"}, "values": {"electron_mass_mₑ": 0.6, "electron_masses_by_direction_mₑ": {"along a": 0.56, "along b": 0.58, "along c": 0.65}, "electron_density_of_states_mass_mₑ": 0.59, "effective_density_of_conduction_states_at_300_K_per_cm3": 1.1e+19, "conduction_bottom_at": "Γ", "distance_to_the_next_conduction_band_of_its_spin_eV": 0.68, "hole_mass_mₑ": 37, "hole_masses_by_direction_mₑ": {"along a": 20, "along b": 47, "along c": "over 50"}, "hole_density_of_states_mass_mₑ": 19, "effective_density_of_valence_states_at_300_K_per_cm3": 2.1e+21, "valence_top_at": "Γ", "distance_to_the_next_valence_band_of_its_spin_eV": 0.06}, "ground_state": {"method": "r²SCAN+U", "program": "dft", "energy_above_hull_meV_per_atom": 23, "magnetic_order": "antiferromagnetic"}, "notes_on_the_results": {"notes": ["Holes, whose edge lies at Γ: 20.5 mₑ along a, 47.0 along b and 86 along c, with a harmonic mean of 36.7. Their density-of-states mass, with all bands and valleys, is 19.2 mₑ. At the edge's own wavevector, the next band of its spin lies 0.22 eV lower. Among the states within 0.1 eV of the edge, that vertical distance falls to about 0.06 eV."], "on_the_method": {"known_error": "We have no test on magnets or on bands as narrow as its holes', whose masses depend strongly on the functional and the U, and whose real carriers often hop as small polarons."}}, "run_times": {"this_property": ["r²SCAN+U single point with band energies, 5 runs (12 atoms, 256 k-points, spin-polarised): from 8 s (bands at 65 k-points) to 58 s (bands at 320 k-points) on 16 vCPUs, summing to 2.1 min.", "BoltzTraP2, band interpolation and Boltzmann transport (12 atoms, 6 bands, 215 irreducible k-points): 5 s on 4 vCPUs (AMD EPYC).", "Together these used 34 vCPU-minutes."]}}